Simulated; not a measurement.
{"formula": "BiHfIrO6", "space_group": "P-31c", "property": "magnetocrystalline anisotropy and orbital moments", "method": {"name": "r²SCAN with spin–orbit coupling, by second variation with a local stand-in for r²SCAN's exchange–correlation kernel in the spins' response", "program": "dft", "known_error": "On 20 ferromagnetic metals in our tests, given their measured structures and orders, it had the measured easy direction for 15 and the anisotropy constant within a factor of two for 10, but another order can reverse its sign."}, "notes": ["These values belong to the calculated collinear order, which may well not be the real one, and another order would have others.", "The finest k-mesh has 1,568 points, with 137 empty bands and a smearing of 0.1 eV.", "The remaining notes are on the crystal's structure and ground state.", "Without a U, r²SCAN can turn an insulating oxide or halide with moments into a metal.", "The magnetic orders were compared without spin–orbit coupling, which is strong on Ir, and can change which is lowest.", "r²SCAN can give a metal moments that are too large, or that the real one lacks, and can choose the wrong order."], "caution": "The crystal's structure or ground state is in some doubt; see the notes after the results.", "structure": {"cell": {"a": 5.308, "c": 9.919}, "sites": [["Bi", "2b", 0, 0, 0], ["Hf", "2c", "1/3", "2/3", 0.25], ["Ir", "2d", "2/3", "1/3", 0.25], ["O", "12i", 0.0154, 0.3686, 0.639]], "relaxed_in": "r²SCAN", "starting_structure": "a calculated one from the Alexandria database"}, "values": {"anisotropy_constant_MJ_per_m3": null}, "ground_state": {"method": "r²SCAN", "program": "dft", "energy_above_hull_meV_per_atom": 107, "magnetic_order": "ferromagnetic"}, "notes_on_the_results": {"notes": ["None of the figures below is given as a value, since it is an oxide or a halide that comes out as a metal, which is often false and then spoils the anisotropy.", "Spin–orbit coupling is added to the collinear state by second variation. In r²SCAN the spin moments within atomic spheres are Ir 0.80, O 0.14 μB. The net spin moment gives μ₀M = 0.19 T.", "The easy axis comes out as c. Spins at right angles to it, along [1 −1 0], cost 20.56 meV per magnetic atom more, so K = 27.23 MJ/m³, to within about 1.50 from the k-points and their smearing.", "Orbital moments within atomic spheres, in second variation, with the spins along c and then along [1 −1 0], and positive where parallel to the atom's spin: Bi 0.002 and 0.000; Ir 0.179 and 0.210; O 0.015 and 0.013 μB.", "The remaining notes are on the crystal's structure and ground state.", "The Ir ions lie on a symmetry axis and, by a rough count from the net moment, may have their d level partly filled. Uniform strains that split it led to no clearly lower state, but no run started from a Jahn–Teller distortion that alternates from ion to ion. So r²SCAN could have missed a gap that needs such a distortion, or an order of the orbitals or charges.", "Spin–orbit coupling takes the ground state's density of states at the Fermi level from 0.27 to 0.21 per eV per atom."]}, "run_times": {"this_property": ["r²SCAN single point with force-theorem magnetic anisotropy, 2 runs (18 atoms, 196 k-points, spin-polarised): 50 s and 2.0 min (1,568-point k-mesh for the non-self-consistent bands) on 16 vCPUs (AMD EPYC).", "pymatgen, Ewald sums of magnetic dipoles: 1 s on 4 vCPUs (Intel Xeon).", "Together these used 46 vCPU-minutes."]}}